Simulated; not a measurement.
{"material": "amorphous ZrO₂", "defect": "interstitial N", "method": "These results are calculated by density functional theory, in the hybrid HSE06 unless a key names another functional. The film is modelled by 6 periodic cells, with no surface, which were chosen from 12 for a low energy and a wide gap. First the learned potential PET-MAD-S 1.6 quenched them from the melt at about 70 K/ps, with springs to keep hot anions from pairing. r²SCAN then aged each by keeping whichever of over 100 local disturbances lowered it, and r²SCAN+rVV10 relaxed it to zero stress. Plain r²SCAN then relaxed its atoms once more. Each site is a random hollow of a cell. The film only relaxes about the defect, and isn't melted or annealed with it, so an impurity that was there during growth may be bonded otherwise. The search can move the defect by a bond or more, and to another place at each charge. Our plane-wave PAW DFT code relaxed each charge at fixed volume and spin, first in r²SCAN (500 eV) from distorted starts and from the neighbouring charges' structures, and then in HSE06 (450 eV) from the best of those, at Γ. Spin–orbit coupling and zero-point motion are left out. Charged cells have Kumagai and Oba's correction, and vertical levels that of Gake et al., both in our own code, with the film's dielectric constants from perturbation theory in r²SCAN, at Γ in one to three of its cells.", "known_error": "In our tests, mostly on vacancies, H and main-group guests in oxides and nitrides, a site's thermodynamic level in HSE06 moved by 0.05 eV in VASP at the same structures (root mean square), by 0.2 in a cell four times as large, and by 0.2 with 60% more starts, which moved a mean of six sites by 0.1. Most hardly moved, and a few by 1 eV or more. Those starts moved HSE06's vertical levels by 0.4 eV, and formation energies in both HSE06 and r²SCAN by 0.2, apart from two sites in Si₃N₄. Where we compared them, HSE06's gaps of such cells lay from about 1.5 eV under measured ones (SiO₂ and AlN) to about 1 over (Nb₂O₅), so whether a level near an edge is in a real film's gap isn't settled.", "check_against_measurements": "In HSE06, eleven vertical levels in amorphous oxides were 0.9 eV from measured absorption, photoemission and detrapping energies (root mean square), which misses our bar of 0.6, though an absorption also has the attraction that these leave out. The error in a change was 1.2 eV, against 2.1 for predicting none. HSE06's thermodynamic levels in two silicate glasses failed against redox potentials in melts: under 80% of pairs were in order, and changes were worse than predicting none. A melt compensates each charge and these cells don't, and the errors follow the defect's charge, by about 1 eV for each unit.", "definitions": "A level is the Fermi level at which two relaxed charges are equal in energy, whatever barrier lies between them. A vertical level keeps the atoms of its first charge, and has no attraction between electron and hole. Each method's edges are its own highest filled and lowest empty levels of the same cell with nothing added. They can be tail states, and they and the film's own traps can lie on the miscoordinated atoms that a fast quench leaves. U is the level at which a charge gains an electron less that at which it loses one. It is given only at sites where every carrier is on or beside the defect, so its mean needn't be the difference of the mean levels. A carrier counts as spread if under about half of it lies in a sphere of 15 atoms' volume. So small a cell can't hold a shallow, hydrogen-like state. A state with no unpaired electron is spin-restricted. Each method has its own state of each charge, which is the lowest that it found, except that one with a spread carrier has to be 0.7 eV lower to count, and one with a carrier trapped elsewhere 0.5 eV. Charges that weren't tried can be lower, as the film itself can trap further carriers. A bond is any contact within 0.45 Å of the covalent radii's sum that no third atom bridges at over 80°. Formation energies have the Fermi level at the method's own valence edge, and exchange atoms with N₂ molecules. They leave out what the glass itself gained, where undoing the defect shows a gain. An atom's spin or share is that in its Voronoi cell.", "charges_tried": ["+1", "0", "−1", "−2", "−3"], "site": "5 of 6", "place_angstrom": [5.52, 3.45, 2.66], "the_host_cells_atoms_by_number_of_bonds_in_r2scan": {"O": {"2": 2, "3": 42, "4": 27, "5": 1}, "Zr": {"5": 1, "6": 13, "7": 16, "8": 6}}, "structure_before_relaxing_made_from_the_r2scan_host": {"lattice_angstrom": [[11.204, 0.225, 0.148], [0.222, 10.818, -0.21], [0.147, -0.21, 11.094]], "positions_angstrom": {"O1": [10.89, 10.2, 6.5], "O2": [0.36, 4.47, 8.98], "O3": [2.7, 1.7, 4.26], "O4": [1.97, 10.28, 7.81], "O5": [10.08, 2.82, 10.54], "O6": [5.48, 2.83, 4.78], "O7": [5.04, 0.45, 3.21], "O8": [6.17, 8.89, 4.09], "O9": [1.92, 9.09, 10.5], "O10": [4.14, 3.15, 9.76], "O11": [0.84, 1.11, 2.37], "O12": [7.77, 1.85, 2.73], "O13": [2.63, 1.55, 0.39], "O14": [1.19, 3.8, 0.32], "O15": [4.67, 7.08, 9.78], "O16": [3.24, 2.9, 6.46], "O17": [1.28, 7.68, 4.29], "O18": [2.52, 5.21, 7.84], "O19": [7.47, 0.06, 6.06], "O20": [2.7, 5.44, 1.47], "O21": [10.28, 1.81, 4.56], "O22": [6.87, 7.38, 0.7], "O23": [0.3, 4.13, 6.04], "O24": [10.19, 2.56, 7.76], "O25": [10.8, 9.93, 1.43], "O26": [4.38, 7.54, 1.71], "O27": [7.12, 6.85, 3.22], "O28": [11.03, 7.25, 10.78], "O29": [4.79, 0.23, 5.97], "O30": [9.69, 4.94, 4.52], "O31": [9.7, 10.87, 9.05], "O32": [9.7, 5.46, 0.85], "O33": [10.07, 2.91, 2.05], "O34": [9.14, 7.84, 1.9], "O35": [2.51, 10.11, 5.38], "O36": [2.15, 5.13, 4.26], "O37": [9.0, 8.88, 10.55], "O38": [9.23, 0.97, 0.76], "O39": [6.36, 2.26, 7.9], "O40": [8.51, 8.19, 6.68], "O41": [6.8, 10.05, 9.03], "O42": [8.43, 10.26, 3.4], "O43": [9.81, 7.74, 4.38], "O44": [4.18, 0.34, 8.48], "O45": [7.2, 5.64, 5.64], "O46": [0.42, 6.78, 6.59], "O47": [3.89, 7.79, 4.62], "O48": [4.35, 9.53, 10.66], "O49": [1.83, 1.82, 8.64], "O50": [10.95, 10.18, 3.94], "O51": [1.6, 7.66, 1.62], "O52": [2.91, 10.03, 2.82], "O53": [8.48, 4.42, 7.31], "O54": [7.82, 2.66, 5.45], "O55": [4.72, 5.53, 3.45], "O56": [4.66, 5.13, 5.95], "O57": [5.74, 7.42, 6.9], "O58": [7.32, 7.23, 9.29], "O59": [0.99, 1.46, 6.32], "O60": [2.79, 7.69, 7.61], "O61": [0.53, 0.34, 10.2], "O62": [7.14, 1.96, 10.75], "O63": [0.31, 8.46, 8.47], "O64": [6.81, 9.99, 0.74], "O65": [9.6, 6.25, 8.82], "O66": [7.54, 4.67, 2.09], "O67": [2.15, 6.25, 10.26], "O68": [5.98, 4.94, 8.21], "O69": [3.77, 3.03, 2.38], "O70": [11.19, 6.23, 2.79], "O71": [7.97, 4.44, 10.28], "O72": [5.27, 4.54, 0.44], "Zr73": [6.42, 3.89, 6.37], "Zr74": [3.07, 7.94, 0.08], "Zr75": [6.74, 1.24, 4.27], "Zr76": [5.82, 5.89, 1.76], "Zr77": [6.13, 8.51, 10.31], "Zr78": [9.62, 4.12, 9.04], "Zr79": [8.42, 3.24, 0.89], "Zr80": [3.2, 1.03, 2.34], "Zr81": [0.26, 2.06, 0.53], "Zr82": [7.96, 0.06, 10.62], "Zr83": [11.11, 0.8, 8.26], "Zr84": [11.08, 8.49, 2.81], "Zr85": [0.84, 6.49, 8.65], "Zr86": [8.92, 6.85, 10.73], "Zr87": [10.99, 9.47, 10.43], "Zr88": [6.07, 3.49, 9.68], "Zr89": [9.68, 0.8, 2.75], "Zr90": [4.27, 6.28, 7.85], "Zr91": [3.67, 3.69, 4.51], "Zr92": [6.09, 0.3, 7.6], "Zr93": [0.67, 5.75, 0.69], "Zr94": [7.34, 8.83, 2.36], "Zr95": [0.93, 0.61, 4.47], "Zr96": [1.55, 3.49, 7.53], "Zr97": [9.26, 9.5, 5.44], "Zr98": [7.84, 6.55, 7.5], "Zr99": [3.29, 3.73, 0.51], "Zr100": [2.96, 0.88, 6.88], "Zr101": [2.69, -0.08, 9.9], "Zr102": [9.7, 3.31, 5.79], "Zr103": [1.42, 8.63, 6.53], "Zr104": [9.01, 5.92, 2.86], "Zr105": [5.75, 6.85, 4.9], "Zr106": [2.85, 6.77, 3.14], "Zr107": [4.32, 9.78, 4.24], "Zr108": [0.25, 5.83, 4.84], "N109": [5.52, 3.45, 2.66]}}, "gap_in_hse06_ev": 5.26, "gap_in_r2scan_ev": 4.09, "levels": [{"charges": "+1/0", "above_valence_edge_in_hse06_ev": 2.75, "below_conduction_edge_in_hse06_ev": 2.51, "above_valence_edge_in_r2scan_ev": 1.81}, {"charges": "0/−1", "above_valence_edge_in_hse06_ev": 2.79, "below_conduction_edge_in_hse06_ev": 2.47, "above_valence_edge_in_r2scan_ev": 1.89}, {"charges": "−1/−2", "above_valence_edge_in_hse06_ev": 3.62, "below_conduction_edge_in_hse06_ev": 1.64, "above_valence_edge_in_r2scan_ev": 2.56}, {"charges": "−2/−3", "above_valence_edge_in_hse06_ev": 2.7, "below_conduction_edge_in_hse06_ev": 2.56, "above_valence_edge_in_r2scan_ev": 1.89}, {"charges": "−1/−3", "above_valence_edge_in_hse06_ev": 3.16, "below_conduction_edge_in_hse06_ev": 2.1, "above_valence_edge_in_r2scan_ev": 2.23}], "vertical_levels": [{"from_charge": "0", "to_charge": "+1", "above_valence_edge_in_hse06_ev": 0.8, "below_conduction_edge_in_hse06_ev": 4.46}, {"from_charge": "0", "to_charge": "−1", "above_valence_edge_in_hse06_ev": 4.33, "below_conduction_edge_in_hse06_ev": 0.93}, {"from_charge": "−1", "to_charge": "0", "above_valence_edge_in_hse06_ev": 0.7, "below_conduction_edge_in_hse06_ev": 4.56}, {"from_charge": "−2", "to_charge": "−1", "above_valence_edge_in_hse06_ev": 1.01, "below_conduction_edge_in_hse06_ev": 4.24}, {"from_charge": "−2", "to_charge": "−3", "above_valence_edge_in_hse06_ev": 4.17, "below_conduction_edge_in_hse06_ev": 1.09}, {"from_charge": "−3", "to_charge": "−2", "above_valence_edge_in_hse06_ev": 1.34, "below_conduction_edge_in_hse06_ev": 3.92}], "u_by_charge_in_hse06_ev": {"0": 0.03, "−1": 0.84, "−2": -0.92}, "states_in_hse06": [{"charge": "+1", "unpaired_electrons": 0, "carriers": "on or beside the defect", "lowest_of_the_charges_tried_at_fermi_levels": "below 2.75 eV", "formation_energy_in_hse06_ev": 0.86, "formation_energy_in_r2scan_ev": 1.58, "correction_included_in_hse06_ev": 0.13, "bonds_of_the_added_N": "O at 1.39, O at 1.45, Zr at 2.20, Zr at 2.26 Å", "new_bonds_between_anions": ["O3–N109 at 1.39 Å", "O69–N109 at 1.44 Å"], "other_minima": [{"uncorrected_energy_over_this_in_hse06_ev": 0.2, "unpaired_electrons": 0}, {"uncorrected_energy_over_this_in_hse06_ev": 0.41, "unpaired_electrons": 2}], "unpaired_electrons_tried_in_either_method": [0, 2], "starts": {"HSE06": 3, "r²SCAN": 25}, "largest_force_ev_per_angstrom": 0.02, "relaxed_positions_of_atoms_that_moved_over_0.15_angstrom": {"O3": [2.76, 2.05, 3.85], "O4": [1.94, 10.27, 7.66], "O7": [5.57, 0.06, 3.23], "O8": [6.26, 8.8, 4.28], "O11": [0.56, 1.04, 2.27], "O13": [2.79, 1.36, 0.36], "O35": [2.55, 10.25, 5.12], "O47": [3.94, 7.83, 4.48], "O52": [3.43, 10.13, 2.45], "O59": [1.03, 1.51, 6.16], "O60": [2.95, 7.78, 7.3], "O62": [6.99, 1.87, 10.83], "O64": [6.56, 10.06, 0.74], "O69": [4.41, 2.3, 2.16], "Zr75": [6.81, 1.32, 4.39], "Zr80": [4.4, 0.28, 1.49], "Zr85": [0.67, 6.46, 8.65], "Zr91": [3.7, 3.84, 4.71], "Zr95": [0.98, 0.74, 4.24], "Zr99": [3.29, 3.52, 0.66], "N109": [3.24, 2.84, 2.81]}}, {"charge": "0", "unpaired_electrons": 1, "carriers": "on or beside the defect", "lowest_of_the_charges_tried_at_fermi_levels": "above 2.75 eV and below 2.79 eV", "formation_energy_in_hse06_ev": 3.61, "formation_energy_in_r2scan_ev": 3.39, "bonds_of_the_added_N": "O at 1.33, Zr at 2.13, Zr at 2.23 Å", "new_bonds_between_anions": ["O69–N109 at 1.34 Å"], "atoms_with_most_spin": [{"atom": "N109", "spin": 0.7}, {"atom": "O69", "spin": 0.2, "from_the_added_atom_angstrom": 1.3, "bonds": "N at 1.33, Zr at 2.13, Zr at 2.26 Å"}], "other_minima": [{"uncorrected_energy_over_this_in_hse06_ev": 0.07, "unpaired_electrons": 1}], "unpaired_electrons_tried_in_either_method": [1, 3], "starts": {"HSE06": 2, "r²SCAN": 30}, "largest_force_ev_per_angstrom": 0.048, "relaxed_positions_of_atoms_that_moved_over_0.15_angstrom": {"O3": [2.75, 1.77, 4.42], "O7": [5.45, 0.23, 3.26], "O11": [0.59, 1.04, 2.31], "O13": [2.71, 1.41, 0.38], "O15": [4.6, 7.24, 9.68], "O16": [3.24, 2.94, 6.61], "O26": [4.35, 7.44, 1.58], "O35": [2.47, 10.14, 5.15], "O47": [3.92, 7.83, 4.46], "O52": [3.42, 10.07, 2.38], "O60": [2.96, 7.78, 7.28], "O64": [6.52, 10.06, 0.78], "O69": [4.76, 2.36, 1.74], "O72": [5.19, 4.65, 0.36], "Zr75": [6.85, 1.28, 4.38], "Zr80": [4.38, 0.28, 1.48], "Zr85": [0.67, 6.47, 8.64], "Zr95": [1.01, 0.77, 4.31], "N109": [3.96, 3.13, 2.5]}}, {"charge": "−1", "unpaired_electrons": 0, "carriers": "on or beside the defect", "lowest_of_the_charges_tried_at_fermi_levels": "above 2.79 eV and below 3.16 eV", "formation_energy_in_hse06_ev": 6.4, "formation_energy_in_r2scan_ev": 5.27, "correction_included_in_hse06_ev": -0.04, "bonds_of_the_added_N": "O at 1.49, Zr at 2.21, Zr at 2.31, Zr at 2.32 Å", "new_bonds_between_anions": ["O13–N109 at 1.49 Å"], "other_minima": [{"uncorrected_energy_over_this_in_hse06_ev": 0.16, "unpaired_electrons": 0}], "unpaired_electrons_tried_in_either_method": [0, 2], "starts": {"HSE06": 3, "r²SCAN": 30}, "largest_force_ev_per_angstrom": 0.041, "relaxed_positions_of_atoms_that_moved_over_0.15_angstrom": {"O3": [2.54, 2.12, 4.02], "O10": [4.22, 4.16, 9.45], "O11": [0.4, 1.05, 2.27], "O13": [2.25, 1.38, 0.65], "O14": [1.3, 3.9, 0.64], "O15": [4.63, 7.11, 9.93], "O20": [3.71, 6.0, 1.35], "O22": [6.62, 7.34, 0.79], "O24": [10.35, 2.6, 7.76], "O26": [4.03, 8.37, 2.24], "O33": [9.97, 3.12, 2.03], "O47": [3.81, 7.88, 4.87], "O51": [1.53, 7.42, 1.66], "O52": [2.82, 10.66, 2.8], "O55": [4.76, 5.74, 3.66], "O56": [4.66, 5.08, 6.1], "O57": [5.69, 7.34, 7.08], "O60": [2.77, 7.55, 7.77], "O67": [2.21, 5.99, 10.47], "O68": [6.24, 5.01, 8.18], "O69": [3.87, 3.49, 2.44], "O72": [5.47, 4.27, 0.45], "Zr74": [3.11, 7.96, 0.28], "Zr76": [5.79, 5.72, 1.86], "Zr80": [3.63, 1.5, 2.25], "Zr85": [1.04, 6.49, 8.67], "Zr90": [4.29, 6.02, 8.04], "Zr93": [0.44, 5.77, 0.71], "Zr95": [1.05, 0.7, 4.26], "Zr99": [3.36, 4.28, 0.22], "Zr105": [5.73, 7.0, 5.07], "Zr106": [2.94, 6.89, 3.28], "Zr107": [4.21, 9.77, 3.98], "N109": [3.51, 1.97, 0.1]}}, {"charge": "−2", "unpaired_electrons": 1, "carriers": "on or beside the defect", "formation_energy_in_hse06_ev": 10.02, "formation_energy_in_r2scan_ev": 7.84, "correction_included_in_hse06_ev": 0.18, "bonds_of_the_added_N": "Zr at 2.22, Zr at 2.23, Zr at 2.26 Å", "atoms_with_most_spin": [{"atom": "N109", "spin": 0.87}], "unpaired_electrons_tried_in_either_method": [1], "starts": {"HSE06": 1, "r²SCAN": 29}, "largest_force_ev_per_angstrom": 0.019, "relaxed_positions_of_atoms_that_moved_over_0.15_angstrom": {"O3": [2.73, 1.68, 4.41], "O4": [1.96, 10.28, 7.64], "O7": [5.49, 0.37, 3.2], "O10": [3.96, 3.73, 9.62], "O11": [0.58, 1.0, 2.33], "O13": [2.38, 1.48, 0.32], "O15": [4.6, 7.29, 9.71], "O18": [2.41, 5.37, 7.84], "O20": [2.61, 5.25, 1.51], "O26": [4.32, 7.39, 1.59], "O35": [2.47, 10.1, 5.12], "O38": [9.35, 0.86, 0.7], "O47": [3.93, 7.85, 4.37], "O48": [4.37, 9.72, 10.7], "O52": [3.46, 10.19, 2.29], "O60": [3.02, 7.77, 7.25], "O61": [0.46, 0.33, 10.04], "O62": [7.42, 2.03, 10.68], "O64": [6.62, 10.15, 0.73], "O69": [4.82, 1.99, -0.07], "Zr75": [6.9, 1.3, 4.34], "Zr80": [4.43, 0.69, 1.43], "Zr85": [0.66, 6.48, 8.67], "Zr88": [5.94, 3.38, 9.81], "Zr91": [3.69, 3.52, 4.43], "Zr95": [0.97, 0.72, 4.3], "Zr99": [3.26, 3.51, 0.43], "Zr100": [2.9, 0.9, 6.71], "Zr101": [2.62, 0.01, 9.8], "Zr107": [4.33, 9.88, 4.02], "N109": [3.91, 2.67, 2.39]}}, {"charge": "−3", "unpaired_electrons": 0, "lowest_of_the_charges_tried_at_fermi_levels": "above 3.16 eV", "formation_energy_in_hse06_ev": 12.72, "formation_energy_in_r2scan_ev": 9.73, "correction_included_in_hse06_ev": 0.44, "bonds_of_the_added_N": "Zr at 2.03, Zr at 2.07, Zr at 2.10 Å", "unpaired_electrons_tried_in_either_method": [0], "starts": {"HSE06": 2, "r²SCAN": 14}, "largest_force_ev_per_angstrom": 0.027, "relaxed_positions_of_atoms_that_moved_over_0.15_angstrom": {"O3": [2.8, 1.48, 4.49], "O7": [5.42, 0.47, 3.22], "O10": [3.94, 3.67, 9.58], "O11": [0.58, 1.0, 2.36], "O13": [2.38, 1.48, 0.29], "O15": [4.62, 7.27, 9.73], "O18": [2.44, 5.39, 7.86], "O20": [2.64, 5.29, 1.51], "O24": [10.04, 2.48, 7.77], "O26": [4.34, 7.41, 1.61], "O35": [2.43, 10.04, 5.15], "O38": [9.36, 0.86, 0.7], "O47": [3.93, 7.87, 4.39], "O48": [4.37, 9.69, 10.69], "O52": [3.42, 10.19, 2.29], "O60": [3.02, 7.79, 7.28], "O61": [0.47, 0.32, 10.06], "O62": [7.44, 2.03, 10.66], "O69": [4.83, 2.01, -0.08], "Zr75": [6.9, 1.31, 4.33], "Zr80": [4.28, 0.87, 1.52], "Zr85": [0.68, 6.46, 8.69], "Zr88": [5.89, 3.35, 9.78], "Zr91": [3.65, 3.39, 4.25], "Zr96": [1.71, 3.56, 7.61], "Zr99": [3.28, 3.56, 0.48], "Zr100": [2.89, 0.88, 6.71], "Zr107": [4.29, 9.92, 4.02], "N109": [3.79, 2.72, 2.34]}}]}